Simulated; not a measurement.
{"material": "Si₀.₁₂₅Ge₀.₈₇₅/In₀.₅Al₀.₅P on ZnSe(110)", "family": "junctions between semiconductors of different families", "design": {"substrate": "ZnSe", "face": "110", "first": "Si0.125Ge0.875", "second": "In0.5Al0.5P"}, "junction": "Si₀.₁₂₅Ge₀.₈₇₅/In₀.₅Al₀.₅P on ZnSe(110)", "substrate": "ZnSe", "face": "110", "method": "VASP 6.6.1. Each layer is strained to the substrate's lattice and relaxed in r²SCAN+rVV10. Its band edges are HSE06's, plus the shift that spin–orbit coupling gives the valence edge in r²SCAN. A superlattice of the two, relaxed in r²SCAN, lines them up. An alloy's conduction edge is the centre of its lowest unfolded valley. In both layers, high levels have a lower weight in that centre, which falls to nothing between 1.2 and 1.6 eV above the mean energy of the lower half of the valley's weight. In both layers, the small cell gives only each valley's mean over its equivalent points, which is split as the same strain splits it in the parent crystals, by their HSE06 runs. A parent with no gap, or with no run under this sign of strain, takes a similar crystal's splitting. In group IV, X keeps the small cell's own splitting. An alloy's valence edge comes from the centre of its cell's three top levels, split again by the standard three-band formula, with its parents' calculated splitting under this strain and the cell's own strength of spin–orbit coupling.", "check_against_measurements": {"summary": "Against 14 measured junctions between families, the barrier for holes missed by 0.38 eV on average and by up to 0.75. Ten have germanium or its tin alloy as one side, six of them from one laboratory, and all ten steps came out too large in size. Only two join a III–V to a II–VI, and both came out about 0.2 eV too small. The other two, with silicon and copper chloride, came out 0.6 eV too small, and silicon-rich layers were left out of these rules after that was seen. Ten were measured on (001), where the offset depends on the interface's make-up, and all were calculated on (110). Barriers for electrons missed by 0.34 on average, their changes were no better than predicting none, and the gaps weren't scored.", "properties": {"barrier for holes": {"bar": "missed, with values 0.38 eV off on average against a bar of 0.34, though its error in a change is 0.17 where predicting no change has 0.49", "least_change_taken_as_resolved": "0.65 eV"}}, "failed": {"barrier for electrons": "an error in a change of 0.34 eV, against a bar of 0.17 and 0.33 for predicting no change"}}, "limits": "The atoms are at rest and the interfaces abrupt. Each layer is taken as coherent and uniform, whether or not it could be grown so. This method's gaps are mostly too small, by up to about 0.3 eV in cubic III–V compounds, 0.5 in cubic II–VI ones and 0.9 in ZnO, so it can close a narrow gap that is really open. Real interfaces between families mix and dope each other, which is left out. Against the centre of the top levels in cells of 256 atoms, in r²SCAN without spin–orbit coupling, an alloy's valence edge was mostly within 0.04 eV, but up to 0.12 too low in alloys of very unlike anions, whose highest, partly localised level lay up to 0.18 above it. The small cell also mixes the valleys, so the conduction edge can lie 0.3 eV or more above the cell's lowest level, and is then uncertain by about 0.1. The check against measurements was made without the lower weight of high levels or the parents' splitting of the valleys, so it doesn't test those steps.", "definition": "A barrier is the step in energy that a carrier meets in passing from the first layer into the second, as the mean of the superlattice's two interfaces. For electrons it is the second layer's conduction edge less the first's, and for holes the first layer's valence edge less the second's.", "barriers_eV": {"HSE06": {"electrons": 0.186, "holes": 1.2}, "HSE06 with spin–orbit coupling": {"electrons": 0.186, "holes": 1.252}}, "alignment_as_calculated": "of type I, with both carriers in the first layer, though its smaller barrier is near enough to zero for the method's error to change the type", "first_layer": {"material": "Si0.125Ge0.875", "cell": "one special quasirandom structure of 32 atoms", "unstrained_a_by_Vegards_law_A": 5.623, "mean_strain_in_plane_percent": 0.43, "strain_along_growth_axis_percent": -0.26, "mean_tensile_stress_in_plane_GPa": 0.9, "mean_bond_lengths_A": {"Ge–Ge": 2.449, "Si–Ge": 2.412, "Si–Si": 2.372}, "band_gap_eV": {"HSE06": 0.865, "HSE06 with spin–orbit coupling": 0.793}, "HSE06_valleys_above_conduction_edge_eV": {"L": [0.0, 0.0, 0.06, 0.06], "Δ": [0.14, 0.14, 0.16], "X": [0.3, 0.26, 0.26], "Γ": [0.29]}, "splitting_of_top_two_valence_bands_from_its_parents_under_this_strain_eV": 0.035, "small_cells_own_highest_level_above_the_valence_edge_eV": 0.006, "structure_before_relaxing": {"cell_A": [[7.986, 0.0, 0.0], [0.0, 11.294, 0.0], [0.0, 0.0, 7.932]], "symbols": ["Si", "Si", "Ge", "Ge", "Ge", "Ge", "Ge", "Si", "Ge", "Ge", "Ge", "Ge", "Ge", "Ge", "Ge", "Si", "Ge", "Ge", "Ge", "Ge", "Ge", "Ge", "Ge", "Ge", "Ge", "Ge", "Ge", "Ge", "Ge", "Ge", "Ge", "Ge"], "positions_A": [[0.0, 0.0, 0.991], [0.0, 1.412, 2.974], [1.997, 2.824, 2.974], [1.997, 4.235, 0.991], [0.0, 0.0, 4.957], [0.0, 1.412, 6.94], [1.997, 2.824, 6.94], [1.997, 4.235, 4.957], [0.0, 5.647, 0.991], [0.0, 7.059, 2.974], [1.997, 8.47, 2.974], [1.997, 9.882, 0.991], [0.0, 5.647, 4.957], [0.0, 7.059, 6.94], [1.997, 8.47, 6.94], [1.997, 9.882, 4.957], [3.993, 0.0, 0.991], [3.993, 1.412, 2.974], [5.99, 2.824, 2.974], [5.99, 4.235, 0.991], [3.993, 0.0, 4.957], [3.993, 1.412, 6.94], [5.99, 2.824, 6.94], [5.99, 4.235, 4.957], [3.993, 5.647, 0.991], [3.993, 7.059, 2.974], [5.99, 8.47, 2.974], [5.99, 9.882, 0.991], [3.993, 5.647, 4.957], [3.993, 7.059, 6.94], [5.99, 8.47, 6.94], [5.99, 9.882, 4.957]]}, "structure_after_relaxing": {"cell_A": [[7.986, 0.0, 0.0], [0.0, 11.294, 0.0], [0.0, 0.0, 7.931]], "symbols": ["Si", "Si", "Ge", "Ge", "Ge", "Ge", "Ge", "Si", "Ge", "Ge", "Ge", "Ge", "Ge", "Ge", "Ge", "Si", "Ge", "Ge", "Ge", "Ge", "Ge", "Ge", "Ge", "Ge", "Ge", "Ge", "Ge", "Ge", "Ge", "Ge", "Ge", "Ge"], "positions_A": [[0.006, 0.027, 1.017], [0.009, 1.392, 2.957], [1.964, 2.815, 2.996], [1.992, 4.232, 0.995], [0.028, -0.003, 4.93], [0.009, 1.392, 6.958], [1.99, 2.839, 6.916], [1.987, 4.224, 4.952], [0.005, 5.652, 0.992], [0.01, 7.061, 2.983], [1.992, 8.497, 2.997], [1.965, 9.914, 0.996], [0.028, 5.621, 4.957], [0.01, 7.061, 6.931], [1.988, 8.504, 6.918], [1.992, 9.89, 4.953], [3.988, 0.004, 0.992], [3.984, 1.415, 2.982], [6.021, 2.785, 2.974], [5.994, 4.231, 0.995], [3.965, -0.026, 4.957], [3.983, 1.415, 6.932], [5.994, 2.808, 6.939], [5.998, 4.224, 4.952], [3.988, 5.645, 0.995], [3.984, 7.067, 2.979], [5.994, 8.467, 2.975], [6.021, 9.914, 0.997], [3.965, 5.615, 4.953], [3.984, 7.068, 6.935], [5.999, 8.474, 6.94], [5.995, 9.891, 4.954]]}}, "second_layer": {"material": "In0.5Al0.5P", "cell": "one special quasirandom structure of 32 atoms", "unstrained_a_by_Vegards_law_A": 5.674, "mean_strain_in_plane_percent": -0.48, "strain_along_growth_axis_percent": 0.09, "mean_tensile_stress_in_plane_GPa": -0.5, "mean_bond_lengths_A": {"Al–P": 2.374, "In–P": 2.531}, "band_gap_eV": {"HSE06": 2.251, "HSE06 with spin–orbit coupling": 2.231}, "HSE06_valleys_above_conduction_edge_eV": {"X": [0.04, 0.04, 0.0], "Δ": [0.15, 0.15, 0.11], "Γ": [0.39], "L": [0.58, 0.58, 0.5, 0.5]}, "splitting_of_top_two_valence_bands_from_its_parents_under_this_strain_eV": 0.03, "small_cells_own_highest_level_above_the_valence_edge_eV": 0.025, "structure_before_relaxing": {"cell_A": [[7.986, 0.0, 0.0], [0.0, 11.294, 0.0], [0.0, 0.0, 8.047]], "symbols": ["In", "P", "In", "P", "Al", "P", "In", "P", "In", "P", "In", "P", "In", "P", "Al", "P", "Al", "P", "In", "P", "Al", "P", "Al", "P", "In", "P", "Al", "P", "Al", "P", "Al", "P"], "positions_A": [[0.0, 0.0, 1.006], [0.0, 1.412, 3.018], [1.997, 2.824, 3.018], [1.997, 4.235, 1.006], [0.0, 0.0, 5.03], [0.0, 1.412, 7.041], [1.997, 2.824, 7.041], [1.997, 4.235, 5.03], [0.0, 5.647, 1.006], [0.0, 7.059, 3.018], [1.997, 8.47, 3.018], [1.997, 9.882, 1.006], [0.0, 5.647, 5.03], [0.0, 7.059, 7.041], [1.997, 8.47, 7.041], [1.997, 9.882, 5.03], [3.993, 0.0, 1.006], [3.993, 1.412, 3.018], [5.99, 2.824, 3.018], [5.99, 4.235, 1.006], [3.993, 0.0, 5.03], [3.993, 1.412, 7.041], [5.99, 2.824, 7.041], [5.99, 4.235, 5.03], [3.993, 5.647, 1.006], [3.993, 7.059, 3.018], [5.99, 8.47, 3.018], [5.99, 9.882, 1.006], [3.993, 5.647, 5.03], [3.993, 7.059, 7.041], [5.99, 8.47, 7.041], [5.99, 9.882, 5.03]]}, "structure_after_relaxing": {"cell_A": [[7.986, 0.0, 0.0], [0.0, 11.294, 0.0], [0.0, 0.0, 8.031]], "symbols": ["In", "P", "In", "P", "Al", "P", "In", "P", "In", "P", "In", "P", "In", "P", "Al", "P", "Al", "P", "In", "P", "Al", "P", "Al", "P", "In", "P", "Al", "P", "Al", "P", "Al", "P"], "positions_A": [[-0.037, -0.051, 0.966], [0.001, 1.29, 3.118], [2.034, 2.771, 3.05], [1.995, 4.233, 1.006], [-0.033, -0.045, 5.051], [-0.106, 1.406, 6.912], [2.033, 2.772, 6.992], [2.102, 4.348, 5.021], [-0.038, 5.705, 0.966], [-0.105, 7.176, 3.01], [2.034, 8.53, 3.049], [2.103, 9.88, 0.896], [-0.037, 5.705, 5.055], [0.001, 7.288, 7.026], [2.03, 8.531, 6.996], [1.997, 9.992, 5.135], [4.026, -0.057, 0.972], [3.995, 1.177, 3.011], [5.954, 2.773, 3.049], [5.988, 4.117, 0.898], [4.025, -0.05, 5.05], [4.107, 1.293, 7.026], [5.957, 2.772, 6.997], [5.876, 4.233, 5.135], [4.028, 5.705, 0.967], [4.107, 7.06, 3.119], [5.957, 8.518, 3.044], [5.876, 9.767, 1.004], [4.025, 5.7, 5.051], [3.995, 7.172, 6.913], [5.958, 8.525, 6.997], [5.988, 9.879, 5.021]]}}, "superlattice_before_relaxing": {"cell_A": [[7.986, 0.0, 0.0], [0.0, 11.294, 0.0], [0.0, 0.0, 31.926]], "symbols": ["Si", "Si", "Ge", "Ge", "Ge", "Ge", "Ge", "Si", "Ge", "Ge", "Ge", "Ge", "Ge", "Ge", "Ge", "Si", "Ge", "Ge", "Ge", "Ge", "Ge", "Ge", "Ge", "Ge", "Ge", "Ge", "Ge", "Ge", "Ge", "Ge", "Ge", "Ge", "Si", "Si", "Ge", "Ge", "Ge", "Ge", "Ge", "Si", "Ge", "Ge", "Ge", "Ge", "Ge", "Ge", "Ge", "Si", "Ge", "Ge", "Ge", "Ge", "Ge", "Ge", "Ge", "Ge", "Ge", "Ge", "Ge", "Ge", "Ge", "Ge", "Ge", "Ge", "In", "P", "In", "P", "Al", "P", "In", "P", "In", "P", "In", "P", "In", "P", "Al", "P", "Al", "P", "In", "P", "Al", "P", "Al", "P", "In", "P", "Al", "P", "Al", "P", "Al", "P", "In", "P", "In", "P", "Al", "P", "In", "P", "In", "P", "In", "P", "In", "P", "Al", "P", "Al", "P", "In", "P", "Al", "P", "Al", "P", "In", "P", "Al", "P", "Al", "P", "Al", "P"], "positions_A": [[0.006, 0.027, 1.017], [0.009, 1.392, 2.957], [1.964, 2.815, 2.996], [1.992, 4.232, 0.995], [0.028, 11.291, 4.93], [0.009, 1.392, 6.958], [1.99, 2.839, 6.916], [1.987, 4.224, 4.952], [0.005, 5.652, 0.992], [0.01, 7.061, 2.983], [1.992, 8.497, 2.997], [1.965, 9.914, 0.996], [0.028, 5.621, 4.957], [0.01, 7.061, 6.931], [1.988, 8.504, 6.918], [1.992, 9.89, 4.953], [3.988, 0.004, 0.992], [3.984, 1.415, 2.982], [6.021, 2.785, 2.974], [5.994, 4.231, 0.995], [3.965, 11.268, 4.957], [3.983, 1.415, 6.932], [5.994, 2.808, 6.939], [5.998, 4.224, 4.952], [3.988, 5.645, 0.995], [3.984, 7.067, 2.979], [5.994, 8.467, 2.975], [6.021, 9.914, 0.997], [3.965, 5.615, 4.953], [3.984, 7.068, 6.935], [5.999, 8.474, 6.94], [5.995, 9.891, 4.954], [0.006, 0.027, 8.949], [0.009, 1.392, 10.888], [1.964, 2.815, 10.928], [1.992, 4.232, 8.927], [0.028, 11.291, 12.861], [0.009, 1.392, 14.889], [1.99, 2.839, 14.848], [1.987, 4.224, 12.883], [0.005, 5.652, 8.923], [0.01, 7.061, 10.914], [1.992, 8.497, 10.929], [1.965, 9.914, 8.928], [0.028, 5.621, 12.888], [0.01, 7.061, 14.863], [1.988, 8.504, 14.849], [1.992, 9.89, 12.884], [3.988, 0.004, 8.923], [3.984, 1.415, 10.914], [6.021, 2.785, 10.906], [5.994, 4.231, 8.927], [3.965, 11.268, 12.888], [3.983, 1.415, 14.863], [5.994, 2.808, 14.87], [5.998, 4.224, 12.884], [3.988, 5.645, 8.927], [3.984, 7.067, 10.91], [5.994, 8.467, 10.907], [6.021, 9.914, 8.928], [3.965, 5.615, 12.884], [3.984, 7.068, 14.867], [5.999, 8.474, 14.872], [5.995, 9.891, 12.885], [7.949, 11.243, 16.829], [0.001, 1.29, 18.981], [2.034, 2.771, 18.912], [1.995, 4.233, 16.869], [7.953, 11.249, 20.914], [7.88, 1.406, 22.775], [2.033, 2.772, 22.855], [2.102, 4.348, 20.884], [7.948, 5.705, 16.829], [7.881, 7.176, 18.873], [2.034, 8.53, 18.912], [2.103, 9.88, 16.759], [7.949, 5.705, 20.918], [0.001, 7.288, 22.889], [2.03, 8.531, 22.858], [1.997, 9.992, 20.998], [4.026, 11.237, 16.834], [3.995, 1.177, 18.874], [5.954, 2.773, 18.912], [5.988, 4.117, 16.76], [4.025, 11.244, 20.913], [4.107, 1.293, 22.888], [5.957, 2.772, 22.859], [5.876, 4.233, 20.998], [4.028, 5.705, 16.83], [4.107, 7.06, 18.982], [5.957, 8.518, 18.907], [5.876, 9.767, 16.867], [4.025, 5.7, 20.914], [3.995, 7.172, 22.775], [5.958, 8.525, 22.859], [5.988, 9.879, 20.884], [7.949, 11.243, 24.86], [0.001, 1.29, 27.013], [2.034, 2.771, 26.944], [1.995, 4.233, 24.9], [7.953, 11.249, 28.945], [7.88, 1.406, 30.806], [2.033, 2.772, 30.887], [2.102, 4.348, 28.915], [7.948, 5.705, 24.86], [7.881, 7.176, 26.904], [2.034, 8.53, 26.943], [2.103, 9.88, 24.79], [7.949, 5.705, 28.949], [0.001, 7.288, 30.92], [2.03, 8.531, 30.89], [1.997, 9.992, 29.029], [4.026, 11.237, 24.866], [3.995, 1.177, 26.905], [5.954, 2.773, 26.943], [5.988, 4.117, 24.792], [4.025, 11.244, 28.944], [4.107, 1.293, 30.92], [5.957, 2.772, 30.891], [5.876, 4.233, 29.029], [4.028, 5.705, 24.861], [4.107, 7.06, 27.013], [5.957, 8.518, 26.938], [5.876, 9.767, 24.898], [4.025, 5.7, 28.945], [3.995, 7.172, 30.807], [5.958, 8.525, 30.891], [5.988, 9.879, 28.915]]}, "superlattice_after_relaxing": {"cell_A": [[7.986, 0.0, 0.0], [0.0, 11.294, 0.0], [0.0, 0.0, 31.926]], "symbols": ["Si", "Si", "Ge", "Ge", "Ge", "Ge", "Ge", "Si", "Ge", "Ge", "Ge", "Ge", "Ge", "Ge", "Ge", "Si", "Ge", "Ge", "Ge", "Ge", "Ge", "Ge", "Ge", "Ge", "Ge", "Ge", "Ge", "Ge", "Ge", "Ge", "Ge", "Ge", "Si", "Si", "Ge", "Ge", "Ge", "Ge", "Ge", "Si", "Ge", "Ge", "Ge", "Ge", "Ge", "Ge", "Ge", "Si", "Ge", "Ge", "Ge", "Ge", "Ge", "Ge", "Ge", "Ge", "Ge", "Ge", "Ge", "Ge", "Ge", "Ge", "Ge", "Ge", "In", "P", "In", "P", "Al", "P", "In", "P", "In", "P", "In", "P", "In", "P", "Al", "P", "Al", "P", "In", "P", "Al", "P", "Al", "P", "In", "P", "Al", "P", "Al", "P", "Al", "P", "In", "P", "In", "P", "Al", "P", "In", "P", "In", "P", "In", "P", "In", "P", "Al", "P", "Al", "P", "In", "P", "Al", "P", "Al", "P", "In", "P", "Al", "P", "Al", "P", "Al", "P"], "positions_A": [[-0.014, 0.092, 0.976], [0.005, 1.529, 2.885], [1.959, 2.96, 3.001], [1.989, 4.367, 1.011], [0.03, 11.431, 4.868], [0.01, 1.526, 6.905], [1.993, 2.972, 6.916], [1.988, 4.352, 4.957], [-0.023, 5.752, 0.996], [0.003, 7.204, 2.962], [1.99, 8.645, 2.977], [1.956, 9.98, 0.928], [0.03, 5.75, 4.925], [0.009, 7.205, 6.889], [1.989, 8.648, 6.895], [1.992, 10.03, 4.93], [4.005, 0.046, 0.967], [3.986, 1.563, 2.905], [6.025, 2.935, 2.942], [5.995, 4.277, 0.896], [3.963, 11.414, 4.895], [3.984, 1.547, 6.891], [5.994, 2.942, 6.919], [5.998, 4.355, 4.931], [4.014, 5.739, 0.972], [3.988, 7.214, 2.929], [5.994, 8.611, 2.965], [6.028, 9.954, 0.927], [3.963, 5.745, 4.898], [3.983, 7.207, 6.879], [5.996, 8.618, 6.923], [5.993, 10.036, 4.935], [0.005, 0.165, 8.894], [0.008, 1.533, 10.823], [1.962, 2.953, 10.919], [1.993, 4.374, 8.918], [0.03, 11.44, 12.785], [0.008, 1.516, 14.8], [2.025, 2.896, 14.805], [1.996, 4.362, 12.88], [0.005, 5.792, 8.876], [0.009, 7.189, 10.871], [1.99, 8.631, 10.913], [1.964, 10.053, 8.911], [0.031, 5.763, 12.849], [0.015, 7.199, 14.813], [2.012, 8.603, 14.773], [1.997, 10.053, 12.853], [3.99, 0.142, 8.895], [3.987, 1.56, 10.886], [6.025, 2.928, 10.895], [5.994, 4.37, 8.907], [3.965, 11.428, 12.869], [3.988, 1.425, 14.945], [5.965, 2.861, 14.818], [5.991, 4.37, 12.883], [3.99, 5.787, 8.871], [3.986, 7.209, 10.85], [5.998, 8.604, 10.916], [6.023, 10.049, 8.924], [3.963, 5.753, 12.807], [3.979, 7.162, 14.792], [5.975, 8.561, 14.843], [5.991, 10.053, 12.894], [7.96, 11.219, 16.855], [0.0, 1.158, 19.066], [2.033, 2.622, 18.896], [2.0, 4.08, 16.827], [7.954, 11.108, 20.981], [7.88, 1.27, 22.836], [2.032, 2.642, 22.847], [2.102, 4.217, 20.866], [7.973, 5.605, 16.835], [7.883, 7.039, 18.909], [2.032, 8.388, 18.933], [2.085, 9.798, 16.799], [7.946, 5.57, 20.952], [0.0, 7.147, 22.929], [2.025, 8.391, 22.887], [1.995, 9.849, 21.028], [4.009, 11.162, 16.901], [3.994, 1.036, 18.961], [5.953, 2.627, 18.947], [5.987, 4.047, 16.838], [4.023, 11.095, 20.978], [4.105, 1.164, 22.928], [5.958, 2.638, 22.884], [5.872, 4.101, 21.026], [4.007, 5.619, 16.872], [4.107, 6.932, 19.045], [5.962, 8.383, 18.933], [5.893, 9.712, 16.921], [4.023, 5.571, 20.965], [3.992, 7.035, 22.831], [5.961, 8.383, 22.884], [5.99, 9.739, 20.916], [7.95, 11.115, 24.929], [0.002, 1.157, 27.095], [2.037, 2.635, 26.948], [1.994, 4.093, 24.903], [7.957, 11.099, 29.023], [7.893, 1.26, 30.926], [2.013, 2.732, 30.938], [2.102, 4.224, 28.901], [7.95, 5.568, 24.902], [7.881, 7.048, 26.944], [2.036, 8.395, 26.954], [2.101, 9.749, 24.811], [7.953, 5.566, 28.984], [-0.002, 7.116, 30.997], [2.01, 8.418, 30.94], [1.999, 9.838, 29.049], [4.023, 11.1, 24.891], [3.993, 1.036, 26.924], [5.951, 2.633, 26.948], [5.987, 3.985, 24.811], [4.022, 11.099, 28.955], [4.087, 1.253, 30.856], [5.973, 2.695, 30.908], [5.883, 4.101, 29.016], [4.025, 5.569, 24.916], [4.111, 6.931, 27.068], [5.959, 8.387, 26.937], [5.877, 9.638, 24.91], [4.025, 5.569, 29.002], [3.998, 7.04, 30.903], [5.979, 8.426, 30.895], [5.99, 9.737, 28.904]]}, "run_times": ["r²SCAN+rVV10 relaxation of a strained layer in VASP, 2 runs (32 atoms): 1,038 to 1,557 s each on 16 vCPUs (AMD EPYC).", "r²SCAN and HSE06 levels of a strained layer in VASP, 2 runs (32 atoms): 1,003 to 2,927 s each on 16 vCPUs (AMD EPYC).", "r²SCAN levels of a strained layer, without and with spin–orbit coupling, in VASP, 2 runs (32 atoms): 794 to 960 s each on 16 vCPUs (AMD EPYC, Intel Xeon).", "r²SCAN relaxation of the superlattice in VASP (128 atoms): 2,266 s on 60 vCPUs (Intel Xeon)."]}